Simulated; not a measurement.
{"formula": "NaRuO3", "space_group": "R-3", "property": "Mössbauer parameters", "of": {"nucleus": "99Ru"}, "method": {"name": "r²SCAN", "program": "dft", "known_error": "In our tests its isomer shifts missed 11 measured ones by 0.06 mm/s on average, of a range of 1.9."}, "notes": ["The parameters are for atoms at rest. Velocities are for the γ ray of 89.4 keV. The coupling is eQVzz, for the excited level's tabulated quadrupole moment Q of +231 mb (Stone, IAEA, INDC(NDS)-0833, 2021).", "The hyperfine field rests on the calculated magnetic order, leaves out its orbital and dipolar parts, which can be as large, and isn't given as a value. In our tests on two oxides, with parallel spins, it was 0.9 and 2.9 times the measured one.", "The isomer shift is against Ru metal, from the density at the nucleus by a straight line that is fitted to the measured shifts of 11 sites. Four of those are complex ions, which we calculated in salts of our own choice. We haven't compared this nucleus's calculated couplings with measured ones.", "The gradients are those of the magnetic state, whose order, uneven filling of the orbitals or slight distortion can give a site a gradient or an asymmetry that the structure's symmetry forbids.", "The gradient at Ru depends on how its open d shell is filled, which spin–orbit coupling, left out here, can change. In our tests on four salts of Fe with nearly degenerate d orbitals, the splittings were mostly 1.6 to 3 times too large.", "The remaining notes are on the crystal's structure and ground state.", "r²SCAN can choose the wrong magnetic order, or give one to a crystal that really has none."], "caution": "The crystal's structure or ground state is in some doubt; see the notes after the results.", "values": {"sites": {"Ru": {"isomer_shift_mm_per_s": 0.04, "quadrupole_coupling_mm_per_s": 0.41, "Vzz_1e21_V_per_m2": 5.33, "asymmetry": 0, "Vzz_axis": "along c", "contact_hyperfine_field_T": null}}}, "structure": {"cell": {"a": 5.243, "c": 15.451}, "sites": [["Na", "6c", 0, 0, 0.1393], ["Ru", "6c", 0, 0, 0.3376], ["O", "18f", 0.0077, 0.3874, 0.9313]], "relaxed_in": "r²SCAN", "starting_structure": "a calculated one from the Open Quantum Materials Database"}, "ground_state": {"method": "r²SCAN", "program": "dft", "energy_above_hull_meV_per_atom": 0, "magnetic_order": "antiferromagnetic"}, "notes_on_the_results": {"notes": ["At Ru the calculation gives a contact hyperfine field of size 54.8 T.", "By Löwdin's projections, Ru's d orbitals hold 5.98 electrons, and dxy + dx²−y² − (dxz + dyz)/2 − dz² is +0.08, with z along the axis of Vzz. These counts move charge from anions to cations, so they compare only between sites with like neighbours, and to about 0.03 electron. A positive imbalance makes Vzz more positive, but uneven p orbitals, which aren't counted, often outweigh it.", "The remaining notes are on the crystal's structure and ground state.", "Without a U, the gap in r²SCAN of a compound with moments on an open d shell can be several times too narrow.", "The ground state leaves out spin–orbit coupling, which is strong on Ru, and can change or remove the moments, and with them the order and any gap."]}, "run_times": {"this_property": ["r²SCAN single point with electric field gradients (20 atoms, 196 k-points, spin-polarised): 10 s on 16 vCPUs (AMD EPYC).", "r²SCAN single point (20 atoms, 196 k-points, spin-polarised): 17 s on 16 vCPUs (Intel Xeon).", "Together these used 7.2 vCPU-minutes."]}}